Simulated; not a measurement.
{"formula": "Pr2Mn3Sb4S12", "space_group": "P-1", "property": "surface energy and band edges", "of": {"face": "(0 1 -1)", "terminations": ["S, with Sb at 0.31 Å beneath it as cut", "S, with S at 0.71 Å beneath it as cut"]}, "method": {"name": "r²SCAN on a slab", "program": "our DFT code", "known_error": "Magnets with a gap are untested, and on ten faces of other crystals ionisation energies were on average 0.8 eV too low in r²SCAN and 0.4 eV off in HSE06, and up to 1.7 and 1.1 too low."}, "notes": ["The slab was started in the crystal's magnetic order, and no other was tried at the face.", "The band edges are the crystal's own, and leave out the face's states in the gap, which either side may hold.", "The moments are sizes, for each element's outermost atoms, however deep those lie. Each is within a sphere whose radius is about 0.4 of its atom's shortest bond, so a change in that bond at the face changes the value by that alone.", "The cut isn't flat, but goes round some atoms.", "The slab's two sides differ, so its energy and stress are their means, and any pair of numbers is in the order of the terminations.", "The slab's atoms weren't shaken in DFT, so any distortion that orders the orbitals at the face may have been missed. In our tests with a U on six faces whose ions have a choice of orbitals, shaking lowered two surface energies, by 12 and 23%.", "The band edges leave out the 4f levels of Pr, which may really lie in the gap and set the ionisation energy or the affinity.", "The slab is bare and stoichiometric. A learned potential (PET-OMat) chose its cut and starting positions, from which r²SCAN relaxed it, with its middle held. A reconstruction may have been missed.", "The values leave out spin–orbit coupling.", "The remaining notes are on the crystal's structure and ground state.", "Pr is calculated as trivalent, with its 4f electrons held in the core, so their moment and levels are left out. Its PAW file is pslibrary's, regenerated with an added f projector that was set by agreement with VASP.", "The ground state's values with spin–orbit coupling are our DFT code's without it, plus the changes that VASP finds in r²SCAN, since our DFT code can't add it with our PAW files that hold 4f electrons in the core.", "r²SCAN can choose the wrong magnetic order, or give one to a crystal that really has none."], "caution": "Some of these results are doubtful; see the notes after them.", "structure": {"cell": {"a": 3.925, "b": 10.238, "c": 12.189, "alpha": 93.56, "beta": 98.19, "gamma": 100.91}, "sites": [["Pr", "2i", 0.1187, 0.3441, 0.861], ["Mn", "1a", 0, 0, 0], ["Mn", "2i", 0.2297, 0.9952, 0.3831], ["Sb", "2i", 0.2702, 0.7378, 0.8199], ["Sb", "2i", 0.4735, 0.6653, 0.4494], ["S", "2i", 0.0953, 0.4722, 0.6493], ["S", "2i", 0.136, 0.0842, 0.1967], ["S", "2i", 0.1847, 0.8629, 0.5442], ["S", "2i", 0.2633, 0.439, 0.1038], ["S", "2i", 0.4139, 0.8223, 0.0224], ["S", "2i", 0.4864, 0.195, 0.709]], "relaxed_in": "r²SCAN", "starting_structure": "a measured one from the Crystallography Open Database", "slab": {"atoms": 126, "thickness_A": 24.2, "surface_cell": {"a": 7.85, "b": 15.42, "gamma": 76.2}}}, "values": {"mean_surface_energy_J_per_m2": 0.37, "ionisation_energy_eV": [5.18, 5.15], "electron_affinity_eV": [3.95, 3.92], "empty_surface_states_below_conduction_bottom_eV": 0.94, "mean_tensile_surface_stress_averaged_over_directions_N_per_m": 0.5, "outer_atoms_move_out_from_slab_middle_A": [{"S": 0.17}, {"S": -0.04}], "moment_within_spheres_of_topmost_atoms_μB": [{"Mn": 4.14}, {"Mn": 4.25}], "their_moment_within_spheres_in_the_crystal_μB": [{"Mn": 4.24}, {"Mn": 4.25}]}, "ground_state": {"method": "r²SCAN", "program": "our DFT code", "energy_above_hull_meV_per_atom": 9, "magnetic_order_without_4f_moments": "antiferromagnetic"}, "notes_on_the_results": {"notes": ["The slab has a gap of at most 0.4 eV. That may be because its faces have states of their own or charge passes between them, but also because its d or f electrons have filled other orbitals than in the crystal, so all its values are doubtful.", "A calculation of the band edges in HSE06 failed.", "The cut breaks 3.4 Pr–S (3.00 to 3.02 Å), 3.4 Sb–S (2.80 to 2.91 Å) and 1.7 Mn–S (2.50 Å) bonds per nm², besides 1.7 Sb–S (3.22 Å) contacts, for the two new faces together.", "Another cut of this face, which the learned potential puts about as low or lower, wasn't calculated to the end or failed a check.", "The remaining notes are on the crystal's structure and ground state.", "The crystal's relaxation began in space group C2/m with 21 atoms in the primitive cell, and didn't keep that symmetry.", "Without a U, the gap in r²SCAN of a compound with moments on an open d shell can be several times too narrow."]}, "run_times": {"this_property": ["The learned potential PET-OMat, first guess at the structure, which DFT may not use (42 atoms): 8 s on 4 vCPUs (AMD EPYC).", "The learned potential PET-OMat, screening and relaxations of candidate slabs, 4 runs: from 1.9 min (at most 96 atoms, 1 face) to 10 min (at most 200 atoms, 9 faces) on 16 vCPUs (AMD EPYC), summing to 21 min.", "Our DFT code, r²SCAN relaxation in a fixed cell, 5 runs (spin-polarised, cell with vacuum): from 79 s (42 atoms, 6 k-points, 7 steps) to 9.7 min (126 atoms, 6 k-points, 8 steps) on 16 vCPUs (AMD EPYC), summing to 24 min.", "Our DFT code, r²SCAN relaxation in a fixed cell (252 atoms, 1 k-point, spin-polarised, cell with vacuum, 7 steps): 3.9 min on 32 vCPUs (AMD EPYC).", "Our DFT code, r²SCAN single point, 17 runs (spin-polarised): from 17 s (42 atoms, 18 k-points) to 6.1 min (126 atoms, 6 k-points, cell with vacuum) on 16 vCPUs, summing to 34 min.", "Our DFT code, r²SCAN single point, 2 runs (spin-polarised, cell with vacuum): 6.8 min (252 atoms, 4 k-points) and 27 min (126 atoms, 28 k-points) on 32 vCPUs (Intel Xeon).", "Our DFT code, r²SCAN single point with band energies (252 atoms, 4 k-points, bands at 8 k-points, spin-polarised, cell with vacuum): 26 min on 32 vCPUs (Intel Xeon).", "Our DFT code, r²SCAN single point with band energies, 3 runs (spin-polarised): from 21 s (42 atoms, 12 k-points, bands at 1 k-point) to 11 min (126 atoms, 8 k-points, bands at 17 k-points, cell with vacuum) on 16 vCPUs (AMD EPYC), summing to 15 min.", "Our DFT code, HSE06 single point with band energies (42 atoms, 6 k-points, bands at 3 k-points, spin-polarised): 16 min on 32 vCPUs (AMD EPYC).", "Our DFT code, HSE06 single point, out of memory, 2 runs (spin-polarised, cell with vacuum): 10 s (168 atoms, 1 k-point) and 19 s (84 atoms, 6 k-points) on 16 vCPUs (AMD EPYC).", "Our DFT code, HSE06 single point, unfinished (42 atoms, 6 k-points, spin-polarised, cell with vacuum): 10 h on 16 vCPUs (AMD EPYC).", "Together these used 228 vCPU-hours.", "These runs were for 4 cuts of its faces together."]}}